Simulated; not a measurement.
{"formula": "CrMnGa", "space_group": "I4mm", "property": "electric field gradients and quadrupole couplings", "method": {"name": "r²SCAN", "program": "dft", "known_error": "In our tests on 74 crystals, none a known magnet or with a U, 83 quadrupole couplings lay typically 10% from the measured ones, but small ones can be far off, and in four salts with nearly degenerate d orbitals Fe's Mössbauer splittings were mostly 1.6 to 3 times too large."}, "notes": ["The gradients are for atoms at rest. Vzz is the tensor's principal value of largest size. A coupling is the size of eQVzz/h, for the isotope's tabulated quadrupole moment Q (Stone, IAEA, INDC(NDS)-0833, 2021).", "The gradients are those of the magnetic state, whose order, uneven filling of the orbitals or slight distortion can give a site a gradient or an asymmetry that the structure's symmetry forbids. Where it makes a site's atoms differ, the largest is given. An NQR line leaves out the hyperfine field of that order, which would split it.", "The remaining notes are on the crystal's structure and ground state.", "r²SCAN puts the magnetic metals Cr, Fe and Co too low in energy beside many of their compounds, so one that has been made can seem unstable, most of all where that element is among its competing phases.", "r²SCAN can give a metal moments that are too large, or that the real one lacks, and can choose the wrong order.", "r²SCAN's large moments on Cr or Mn made several metals' volumes over 5% too large in our tests."], "caution": "Some of these results are doubtful; see the notes after them.", "structure": {"cell": {"a": 3.14, "c": 8.69}, "sites": [["Cr", "2a", 0, 0, 0], ["Mn", "2a", 0, 0, 0.3407], ["Ga", "2a", 0, 0, 0.6731]], "relaxed_in": "r²SCAN", "starting_structure": "a calculated one from the Alexandria database"}, "values": {"sites": {"Cr": {"Vzz_1e21_V_per_m2": -1.03, "asymmetry": 0.0, "isotope": "53Cr", "quadrupole_coupling_size_MHz": 3.75, "highest_NQR_line_MHz": 1.88}, "Mn": {"Vzz_1e21_V_per_m2": -0.95, "asymmetry": 0.0, "isotope": "55Mn", "quadrupole_coupling_size_MHz": 7.59, "highest_NQR_line_MHz": 2.28}, "Ga": {"Vzz_1e21_V_per_m2": -2.26, "asymmetry": 0.0, "Vzz_axis": "along c (along its bonds to Cr and Mn)", "isotope": "69Ga", "quadrupole_coupling_size_MHz": 9.36, "highest_NQR_line_MHz": 4.68}}}, "ground_state": {"method": "r²SCAN", "program": "dft", "energy_above_hull_meV_per_atom": 45, "magnetic_order": "antiferromagnetic"}, "notes_on_the_results": {"notes": ["By Löwdin's projections, Ga's p orbital along the axis of Vzz holds 1.01 electrons, and the two across it 0.86 each on average. These counts move charge from anions to cations, so they compare only between sites with like neighbours, and to about 0.03 electron. In our tests an imbalance of under 0.2 electron followed the gradient poorly.", "At Cr and Mn, a coarser mesh of k-points may change the gradient by up to a quarter, or by 0.04 × 10²¹ V/m² where it is small."]}, "run_times": {"this_property": ["r²SCAN single point with electric field gradients, 2 runs (6 atoms, spin-polarised): 22 s (2,000 k-points) and 42 s (4,732 k-points) on 16 vCPUs (AMD EPYC).", "r²SCAN single point (6 atoms, 968 k-points, spin-polarised): 49 s on 4 vCPUs (AMD EPYC).", "Together these used 20 vCPU-minutes."]}}